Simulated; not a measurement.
{"formula": "Ga(NH3)F3", "space_group": "Aem2", "property": "quasiparticle band gap", "method": {"name": "G₀W₀ from r²SCAN, without phonons or spin–orbit coupling, but for the values that name the coupling", "program": "dft", "known_error": "In our tests on 11 crystals to which it gave over 7 eV, G₀W₀ from r²SCAN missed the measured band gap by 0.45 eV on average and by up to 0.9, and was too wide in all five oxides and too narrow in three of four fluorides."}, "notes": ["For the gap with spin–orbit coupling, each band edge is moved as the coupling moves it in r²SCAN.", "Excitons absorb light below this gap: in our calculations on halides by 0.1 eV in a network with a narrow gap, as in PbI₂, and by 0.5 to 2.3 eV where the gap is wide or the complexes are separate, as in NaCl, LiF and Cs₂TiBr₆.", "The DFT code gives the quasiparticle levels, and our own scripts extrapolate them in plane waves and k-points and interpolate them onto a denser mesh of k-points.", "Coordinates of k are in the reciprocal axes of the conventional cell."], "structure": {"cell": {"a": 5.416, "b": 5.428, "c": 9.566}, "sites": [["Ga", "4c", 0.2514, 0.25, 0], ["N", "4c", 0.2022, 0.25, 0.2038], ["H", "4c", 0.0198, 0.25, 0.2319], ["H", "8d", 0.2813, 0.0981, 0.2481], ["F", "4a", 0, 0, 0.4765], ["F", "4b", 0.5, 0, 0.0175], ["F", "4c", 0.2951, 0.25, 0.8087]], "relaxed_in": "r²SCAN+rVV10", "starting_structure": "a measured one from the Crystallography Open Database"}, "values": {"band_gap_eV": 9.92, "gap_type": "indirect, but nearly direct", "valence_top_at": "near k = (0.48, 0.56, 0.04)", "conduction_bottom_at": "Γ", "least_direct_gap_eV": 10.01, "least_direct_gap_at": "Γ", "numerical_error_eV": 0.1, "quasiparticle_weight_at_valence_top": 0.82, "quasiparticle_weight_at_conduction_bottom": 0.88, "gap_between_the_same_states_in_r²SCAN_eV": 6.39, "gap_between_the_same_states_with_bare_exchange_eV": 17.0, "band_gap_with_spin_orbit_eV": 9.92, "least_direct_gap_with_spin_orbit_eV": 10.01}, "ground_state": {"method": "r²SCAN+rVV10", "program": "dft", "energy_above_hull_meV_per_atom": 0, "band_gap_eV": 6.34, "magnetic_order": "none"}, "notes_on_the_results": {"notes": ["G₀W₀ starts from r²SCAN without rVV10, whose gap on this structure is 6.39 eV.", "On 60 k-points, with the screening and the empty bands cut off at 100 eV, G₀W₀'s gap is an unconverged 9.48 eV. Extrapolating the mesh, from 32 and 60 points, changes that by 0.00 eV. Extrapolating the basis, by runs with harder PAW files and cutoffs of up to 260 eV on a coarser mesh, and by a remainder that is fitted to higher cutoffs in small cells, changes it by +0.43 eV. An edge lies between the mesh's points, where the correction is interpolated. The numerical error is about ±0.10 eV, mostly from the basis.", "Leaving out phonons usually makes so wide a gap wider than the real one, but G₀W₀ itself can fall short here, and the two errors then partly cancel: against measured gaps with the phonons' narrowing removed, G₀W₀ from r²SCAN was 0.3 eV too narrow in MgO and 0.9 in LiF.", "Spin–orbit coupling changes r²SCAN's gap by under 0.02 eV."]}, "run_times": {"this_property": ["G₀W₀@r²SCAN quasiparticle energies with their ground state, 5 runs (16 atoms): from 7 s (4 k-points, 361 bands, 100 eV screening cutoff) to 82 s (4 k-points, 1,388 bands, 260 eV screening cutoff) on 4 vCPUs (Intel Xeon), summing to 2.7 min.", "G₀W₀@r²SCAN quasiparticle energies with their ground state (16 atoms, 60 k-points, 361 bands, 100 eV screening cutoff): 19 s on 16 vCPUs (AMD EPYC).", "r²SCAN+rVV10 single point with band energies, 2 runs (16 atoms, 72 k-points): 8 s (bands at 2 k-points) and 9 s (bands at 19 k-points) on 4 vCPUs (Intel Xeon).", "r²SCAN single point, 2 runs (16 atoms): 11 s (72 k-points) and 22 s (256 k-points) on 4 vCPUs (AMD EPYC).", "r²SCAN single point with band energies (16 atoms, 72 k-points, bands at 101 k-points): 8 s on 16 vCPUs (AMD EPYC).", "r²SCAN single point with band energies, 2 runs (16 atoms, 72 k-points): 11 s (bands at 14 k-points) and 11 s (bands at 17 k-points) on 4 vCPUs (AMD EPYC).", "r²SCAN+SOC single point with band energies (16 atoms, 72 k-points, with a search for the band edges over many further k-points): 9 s on 16 vCPUs (AMD EPYC).", "r²SCAN single point with band energies (16 atoms, 72 k-points, bands at 2 k-points): 6 s on 4 vCPUs (Intel Xeon).", "Together these used 25 vCPU-minutes."]}}